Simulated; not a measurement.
{"formula": "V4GeSiN2", "space_group": "P-6m2", "property": "optical response and colour of a metal", "method": {"name": "r²SCAN", "program": "dft", "known_error": "In our tests on 21 metals, its reflectance near 633 nm missed the measured one by 4 percentage points in the median, but by 19 to 28 in copper, TiN and AuAl₂, and in an earlier test by 38 in VN."}, "notes": ["The spectrum is that of independent particles, without local fields or spin–orbit coupling. The free electrons' damping isn't calculated, but taken as 0.1 eV. The transitions between bands are smeared by 0.1 eV, and their lifetimes, which would smooth peaks and dips, are left out.", "A reflectance is a flat surface's at normal incidence, and the colour is that of its mirror reflection in daylight. They and ε are means over polarisations. The film is free-standing and has that mean ε, and the sunlight is AM1.5G. The sphere is far smaller than the wavelength, and a value for a range is a mean over photon energy.", "These are the figures of the magnetic order that is given, and can change much with that order. The plasma energy and colour can be far off if the moments are false.", "The lowest plasmon is taken as the first energy at which ε₁ rises through zero with an ε₂ under 2, or under 5 if that zero is sharp. The strongest peak of energy loss can lie far higher. Over 8 eV ε₁ often grazes zero, so the plasmon can be many eV wide, and another zero could have counted. Its energy hasn't been tested against measurement.", "The remaining notes are on the crystal's structure and ground state.", "r²SCAN can give a metal moments that are too large, or that the real one lacks, and can choose the wrong order."], "values": {"unscreened_plasma_energy_of_free_electrons_eV": 3.34, "least_unscreened_plasma_energy_over_polarisations_eV": 2.49, "polarisation_of_plasmon_and_onset": "across c", "lowest_plasmon_eV": 17.17, "interband_onset_eV": null, "reflectance_percent": {"450 nm": 45, "550 nm": 50, "633 nm": 57, "650 nm": 60}, "permittivity_at_633_nm": {"ε1": -5.7, "ε2": 16}, "interband_ε2": {"0.5 eV": 99, "0.75 eV": 63, "1 eV": 52, "1.25 eV": 55, "1.5 eV": 28, "2 eV": 15, "3 eV": 11, "5 eV": 12}, "plasmonic_quality_−ε1/ε2_at_633_nm": 0.36, "colour_CIELAB": {"L*": 77, "a*": 2, "b*": 6, "C*": 6}, "sunlight_absorbed_by_an_opaque_piece_percent": 39, "daylight_through_a_10_nm_film_percent": 30, "width_of_hyperbolic_range_eV": 0.0, "absorption_of_a_small_sphere_in_water_um2_per_um3": {"400 to 700 nm": 18, "700 to 1350 nm": 3.8}, "mean_interband_ε2_from_800_to_2500_nm": 56}, "structure": {"cell": {"a": 2.963, "c": 12.178}, "sites": [["V", "2g", 0, 0, 0.3406], ["V", "2h", "1/3", "2/3", 0.1663], ["Ge", "1a", 0, 0, 0], ["Si", "1d", "1/3", "2/3", 0.5], ["N", "2i", "2/3", "1/3", 0.2523]], "relaxed_in": "r²SCAN", "starting_structure": "a calculated one from the Open Quantum Materials Database"}, "ground_state": {"method": "r²SCAN", "program": "dft", "energy_above_hull_meV_per_atom": 111, "magnetic_order": "ferrimagnetic"}, "notes_on_the_results": {"notes": ["The free electrons' plasma energy is 3.34 eV (3.7 across c and 2.5 along c). The plasmon is given for light polarised across c, where the crystal conducts best. That polarisation's ε₁ first rises through zero at 2.14 eV, but with an ε₂ of 12 that is too damped to count as a plasmon. The lowest zero that is sharp, or has little loss, is the plasmon at 17.17 eV.", "Up to 8 eV, the mean ε₂ of the transitions between bands has a local peak of 15 at 3.8 eV. For light polarised across c, the ε₂ of the transitions between bands is already over 1 at 0.3 eV, the lowest energy that is looked at, so no onset is given. A clear window, in which it stays under 1 just above the plasmon, is looked for only where the plasmon lies under 5 eV.", "At 633 nm, by axis, ε is −4.1 + 12i across c and −8.8 + 24i along c. Depending on the polarisation, it reflects 53% across c and 64% along c, a contrast of 11 points.", "The absorption of a small sphere of it in water has no strong, clear peak between 0.5 and 5 eV, but rises to 38 μm² per μm³ by 5 eV. The sphere's plasmon needs ε₁ near −3.5 and a small ε₂.", "From 2.14 eV to 3.48 eV, ε₁ is negative for one polarisation and positive for another, and that is the widest of several such stretches. But to count as hyperbolic it has to be larger in size than ε₂ in both, and no such range is 0.05 eV wide. Within that stretch it comes nearest at 3.00 eV, where ε is 4.0 + 11i across c and −3.6 + 12i along c."]}, "run_times": {"this_property": ["r²SCAN single point with independent-particle optics (8 atoms, 1,296 k-points, 93 bands, k·p interpolation between the k-points, spin-polarised): 4.2 min on 4 vCPUs (Intel Xeon)."]}}